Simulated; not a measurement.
{"formula": "Ag8TiS6", "space_group": "Pna2_1", "property": "band gap under pressure", "method": {"name": "r²SCAN, from cells of slightly less and more volume with the shape and atoms relaxed, at 0 K", "program": "dft", "known_error": "In our tests of r²SCAN on nine mostly stiff crystals without moments, the gap's dE/d ln V was on average 1.0 eV from the measured one and its dE/dP 7 meV per GPa, though a soft crystal's error per GPa can be many times that."}, "notes": ["The remaining notes are on the crystal's structure and ground state.", "r²SCAN puts Cu's and Ag's filled d levels too high, so such a compound's gap is typically 0.6 to 1.1 eV too narrow, and can close."], "caution": "Some of these results are doubtful; see the notes after them.", "values": {"gap_slope_with_pressure_meV_per_GPa": -13.9, "gap_slope_with_log_volume_eV": 0.71, "least_direct_gap_slope_with_log_volume_eV": 1.12, "hydrostatic_bulk_modulus_GPa": 51.4}, "structure": {"cell": {"a": 15.195, "b": 7.483, "c": 10.641}, "sites": [["Ag", "4a", 0.0153, 0.0061, 0], ["Ag", "4a", 0.0464, 0.2232, 0.2279], ["Ag", "4a", 0.0847, 0.6079, 0.5602], ["Ag", "4a", 0.0895, 0.5673, 0.9076], ["Ag", "4a", 0.1268, 0.2295, 0.7587], ["Ag", "4a", 0.2281, 1.0107, 0.9452], ["Ag", "4a", 0.2282, 0.8816, 0.5591], ["Ag", "4a", 0.2377, 0.5537, 0.7284], ["Ti", "4a", 0.1251, 0.7412, 0.2327], ["S", "4a", 0.0024, 0.7176, 0.1099], ["S", "4a", 0.1272, -0.0155, 0.3631], ["S", "4a", 0.1241, 0.8027, 0.7478], ["S", "4a", 0.1192, 0.2623, -0.0038], ["S", "4a", 0.121, 0.4856, 0.347], ["S", "4a", 0.2448, 0.7399, 0.1023]], "relaxed_in": "r²SCAN", "starting_structure": "a measured one from the Crystallography Open Database"}, "ground_state": {"method": "r²SCAN", "program": "dft", "energy_above_hull_meV_per_atom": 4, "band_gap_eV": 0.95, "magnetic_order": "none"}, "notes_on_the_results": {"notes": ["With 2% less and more volume (steps of 0.02 in ln V), and the shape and atoms relaxed, the pressure changes by +1.09 and −0.96 GPa, which is a bulk modulus of 51.4 GPa. Each 1% of volume changes a by 0.38%, b by 0.36% and c by 0.25%.", "The r²SCAN gap changes by −16 meV when squeezed and by +13 meV when stretched, so dE/d ln V is 0.71 eV and dE/dP is −13.9 meV per GPa.", "The least direct gap changes by −23 meV when squeezed and by +22 meV when stretched, so its dE/d ln V is 1.12 eV and its dE/dP is −21.9 meV per GPa.", "A slope of under 1 eV in the volume is within the method's error, so even its sign is unsure.", "The remaining notes are on the crystal's structure and ground state.", "The crystal's relaxation moved far from the starting structure."]}, "run_times": {"this_property": ["r²SCAN relaxation in a fixed cell, 8 runs (60 atoms, 36 k-points): from 3.7 min (6 steps) to 11 min (7 steps) on 16 vCPUs (Intel Xeon), summing to 43 min.", "r²SCAN single point with band energies, 3 runs (60 atoms, bands at 19 k-points): from 97 s (16 k-points) to 2.7 min (24 k-points) on 16 vCPUs (Intel Xeon), summing to 6.0 min.", "Together these used 13 vCPU-hours."]}}